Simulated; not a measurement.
{"formula": "Zr4AlN2", "space_group": "Cmcm", "property": "electric field gradients and quadrupole couplings", "method": {"name": "r²SCAN", "program": "dft", "known_error": "In our tests on 74 crystals, 83 quadrupole couplings of various elements lay typically 10% from the measured ones, and within 25% four times in five, though small ones can be far off."}, "notes": ["The gradients are for atoms at rest. Vzz is the tensor's principal value of largest size. A coupling is the size of eQVzz/h, for the isotope's tabulated quadrupole moment Q (Stone, IAEA, INDC(NDS)-0833, 2021). A site's number counts its element's sites in the structure's order."], "caution": "Some of these results are doubtful; see the notes after them.", "values": {"sites": {"Zr1": {"Vzz_1e21_V_per_m2": 3.71, "asymmetry": 0.21, "isotope": "91Zr", "quadrupole_coupling_size_MHz": 15.8, "highest_NQR_line_MHz": 4.69}, "Zr2": {"Vzz_1e21_V_per_m2": 8.48, "asymmetry": 0.06, "isotope": "91Zr", "quadrupole_coupling_size_MHz": 36.1, "highest_NQR_line_MHz": 10.8}, "Zr3": {"Vzz_1e21_V_per_m2": -3.77, "asymmetry": 0.75, "isotope": "91Zr", "quadrupole_coupling_size_MHz": 16.1, "highest_NQR_line_MHz": 4.43}, "Al": {"Vzz_1e21_V_per_m2": 1.39, "asymmetry": 0.02, "Vzz_axis": "along a", "isotope": "27Al", "quadrupole_coupling_size_MHz": 4.92, "highest_NQR_line_MHz": 1.48}, "N": {"Vzz_1e21_V_per_m2": -1.02, "asymmetry": 0.81, "isotope": "14N", "quadrupole_coupling_size_MHz": 0.506, "highest_NQR_line_MHz": 0.482}}}, "structure": {"cell": {"a": 3.366, "b": 11.265, "c": 11.694}, "sites": [["Zr", "4a", 0, 0, 0], ["Zr", "4c", 0, 0.4178, 0.25], ["Zr", "8f", 0, 0.2617, 0.6041], ["Al", "4c", 0, 0.1092, 0.25], ["N", "8f", 0, 0.3671, 0.061]], "relaxed_in": "r²SCAN", "starting_structure": "a calculated one from the Alexandria database"}, "ground_state": {"method": "r²SCAN", "program": "dft", "energy_above_hull_meV_per_atom": 48, "magnetic_order": "none"}, "notes_on_the_results": {"notes": ["By Löwdin's projections, Al's p orbital along the axis of Vzz holds 0.78 electrons, and the two across it 0.91 each on average. These counts move charge from anions to cations, so they compare only between sites with like neighbours, and to about 0.03 electron. So small an imbalance says little about the gradient.", "At Zr1, Zr2, Zr3 and N, a coarser mesh of k-points may change the gradient by up to a quarter, or by 0.04 × 10²¹ V/m² where it is small.", "Where the asymmetry is near 1, Vzz's sign and axis say little."]}, "run_times": {"this_property": ["r²SCAN single point with electric field gradients, 2 runs (14 atoms): 5 s (450 k-points) and 8 s (882 k-points) on 16 vCPUs (AMD EPYC).", "r²SCAN single point (14 atoms, 450 k-points): 15 s on 16 vCPUs (Intel Xeon).", "Together these used 7.5 vCPU-minutes."]}}